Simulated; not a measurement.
{"formula": "LiGaO2", "space_group": "Pna2_1", "property": "the elastic constants, and the bulk, shear and Young's moduli", "method": {"name": "small strains, starting from the crystal as relaxed in rev-vdW-DF2", "program": "VASP 6.6.1", "run_in": "rev-vdW-DF2", "as_run": ["VASP strained the relaxed crystal, in rev-vdW-DF2."], "in_general": "The cell is strained slightly along each independent direction, its atoms are relaxed, and the elastic constants are read from the stresses, in the ground state's own method and magnetic order. The moduli are Hill's means for a dense polycrystal at 0 K. They say how a perfect crystal gives at first, and nothing of when it yields or breaks. Our DFT code, VASP or ABINIT gives the forces and stresses, and our own scripts fit the constants to them. Outside our DFT code they also relax the atoms, and they correct VASP's stress for its cutoff."}, "notes": ["VASP strained the relaxed crystal, in rev-vdW-DF2."], "structure": {"cell": {"a": 5.429, "b": 6.388, "c": 5.052}, "sites": [["Li", "4a", 0.0821, 0.1244, 0], ["Ga", "4a", 0.0829, 0.626, -0.0039], ["O", "4a", 0.071, 0.6146, 0.6255], ["O", "4a", 0.09, 0.136, 0.6075]], "relaxed_in": "rev-vdW-DF2", "starting_structure": "a measured one from the Crystallography Open Database"}, "values": {"bulk_modulus_in_GPa": 90, "shear_modulus_in_GPa": 47, "Young's_modulus_in_GPa": 120}, "notes_on_the_results": {"notes": ["Elastic constants in GPa (atoms relaxed under strains of about 1%, x along a and y in the plane of a and b): C₁₁ = 169, C₁₂ = 68.9, C₁₃ = 52.1, C₂₂ = 140, C₂₃ = 51.4, C₃₃ = 157, C₄₄ = 48.5, C₅₅ = 41.0, C₆₆ = 50.2.", "A polycrystal, by Hill's mean: bulk modulus 89.7 GPa, shear modulus 47.1 GPa, Young's modulus 120 GPa, Poisson's ratio 0.28."]}, "run_times": {"this_calculation": ["The learned potential PET-OMat, finite-difference Hessian to precondition DFT's relaxation, 7 runs (16 atoms): 8 to 12 s each on 4 vCPUs (AMD EPYC), summing to 77 s.", "VASP, rev-vdW-DF2 relaxation in a fixed cell for the elastic constants, 7 runs (16 atoms, 120 k-points): from 70 s (2 steps) to 3.2 min (3 steps) on 32 vCPUs, summing to 18 min.", "Together these used 9.7 vCPU-hours."]}}